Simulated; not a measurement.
{"formula": "Y2S3", "space_group": "P2_1/m", "property": "a U for most anions' p and metals' d shells, and the gap", "method": {"name": "ACBN0, starting from the crystal as relaxed in r²SCAN", "program": "Octopus 16.4; Quantum ESPRESSO 7.5", "run_in": "PBEsol+U by ACBN0", "as_run": ["Octopus calculated a U, less its J, for each shell below, from its own orbitals and occupations by ACBN0, self-consistently in PBEsol, without spin or spin–orbit coupling and with no atom moved."], "by_quantity": ["band gap: PBEsol with ACBN0's U's"], "in_general": "ACBN0 gives most anions' p shells and most metals' filled or filling d shells a U, from their Hartree–Fock energy, self-consistently in PBEsol without spin–orbit coupling. Its orbitals aren't orthogonalised, which can change gaps by 1 eV. A magnet starts from its ground state's order, and its orbitals' states aren't searched. On 67 crystals, four magnetic, our tests missed measured gaps by 0.5 eV on average, and by up to 2.4. Octopus calculates the U's and the bands, and Quantum ESPRESSO checks the gap with the same U's. Our own scripts read the gaps from them."}, "notes": ["Octopus calculated a U, less its J, for each shell below, from its own orbitals and occupations by ACBN0, self-consistently in PBEsol, without spin or spin–orbit coupling and with no atom moved.", "The band edges were sought on the k-mesh, and at the ground state's own edges and nearest valleys."], "values": {"band_gap_by_ACBN0_in_eV": 2.68, "mean_U_of_the_most_electronegative_anion's_p_shell_by_ACBN0_in_eV": 5.2}, "structure": {"cell": {"a": 10.201, "b": 4.033, "c": 17.646, "beta": 98.63}, "sites": [["Y", "2e", 0.013, 0.25, 0.101], ["Y", "2e", 0.3112, 0.25, 0.4798], ["Y", "2e", 0.3126, 0.25, 0.7796], ["Y", "2e", 0.3757, 0.25, 0.0699], ["Y", "2e", 0.6702, 0.25, 0.7185], ["Y", "2e", 0.9513, 0.25, 0.3852], ["S", "2e", 0.1323, 0.25, 0.9687], ["S", "2e", 0.1816, 0.25, 0.3184], ["S", "2e", 0.2306, 0.25, 0.6273], ["S", "2e", 0.4484, 0.25, 0.9248], ["S", "2e", 0.4928, 0.25, 0.2319], ["S", "2e", 0.5491, 0.25, 0.5757], ["S", "2e", 0.7897, 0.25, 0.8687], ["S", "2e", 0.8619, 0.25, 0.2177], ["S", "2e", 0.8844, 0.25, 0.5327]], "relaxed_in": "r²SCAN", "starting_structure": "a measured one from the Crystallography Open Database"}, "notes_on_the_results": {"notes": ["Hubbard U: Y1 4d 0.85, Y2 4d 0.79, Y3 4d 0.81, Y4 4d 0.87, Y5 4d 0.78, Y6 4d 0.78, S1 3p 5.19, S2 3p 4.93, S3 3p 4.86, S4 3p 5.11, S5 3p 5.59, S6 3p 4.82, S7 3p 5.88, S8 3p 5.22 and S9 3p 5.15 eV. No other shell gets one. A state counts towards a U by its share on that shell, so the U is smaller, often by half, where the shell's band mixes with another.", "Band gap: those U's give 2.68 eV (Quantum ESPRESSO, which checks it, gives 2.69 eV). It is direct. In plain PBEsol, on the same structure, the gap is 1.41 eV."]}, "run_times": {"this_calculation": ["Octopus, PBEsol ACBN0 self-consistent DFT+U ground state with a second run without U (30 atoms, 16 k-points, 24×60×104 real-space grid): 3.8 h on 32 vCPUs (Intel Xeon)."]}}